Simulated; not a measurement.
{"material": "amorphous SiO₂/largely crystalline HfO₂ with an oxide layer of 50% La and 50% Tm", "family": "dipole layers between amorphous silica and largely crystalline hafnia", "design": {"dopant": "La", "codopant": "Tm", "share": 50}, "added_cations_1e14_per_cm2": {"La": 3.63, "Tm": 3.63}, "method": "Learned potentials made this structure. NEP89 quenched the two films, and PET-MAD relaxed them, and then, with every mass set to 25 u, melted the middle of the stack at 5000 K, held it at 3200 K for 4.5 ps, cooled it to 1400 K in 9 ps and then to 100 K, and relaxed it. r²SCAN in our DFT code at 500 eV (PAW, Γ point, dipole correction) then relaxed it for up to 12 steps, towards 0.12 eV/Å. Atoms tagged 0 stayed where the potentials put them, and those tagged 2 moved as one body. The undoped stacks' and crystalline oxides' values were calculated beforehand in our DFT code, with the same PAW files. A threshold shift is the vacuum step of a blank, which is the same stack with a layer of HfO₂, less this stack's. The learned potential is poor for open 4f shells, so it melted Lu in place of Tm, and only the DFT relaxation tells the two apart. There Tm is trivalent, with its 4f electrons held in the core, so their levels are left out of the gap.", "check_against_measurements": "This method missed its check: for six elements, differences between mean shifts were 0.32 V off, where 0.25 was allowed and predicting no change gives 0.44. That supports a large change's direction, and not its size. The other quantities are unchecked. No measured shift was compared for Tm.", "limits": "There is no silicon channel, gate metal or fixed charge, and the layer was put at the interface by hand. The potentials have no explicit long-range electrostatics. PET-MAD's energies favour large dipoles more than r²SCAN's do, so it probably exaggerates differences between layers. The slab's free faces can set its gap. The melt's height is fixed by an assumed volume for each oxide, which the added thickness mostly repeats.", "note": "This is one small glass. Its step scatters from glass to glass by 0.6 to 1.2 V, depending on the layer, so only the mean of many is a prediction. A state's shares are as our DFT code divides it among the atoms, and another division would give other shares.", "caution": "Some of these results are doubtful; see the notes after them.", "zero_of_the_shifts": "The blank only adds HfO₂ to HfO₂, which should shift nothing, yet its vacuum step lies 0.26 ± 0.05 V from that of the stack with no layer, for an unknown cause. So the zero of these shifts is unsure by about that much, and those from the blank were mostly more negative than the measured ones.", "threshold_shift_of_all_cells_V": {"mean": -0.441, "standard_error": 0.075, "cells": 128, "mean_from_the_stack_with_no_layer": -0.177}, "r2SCAN": {"vacuum_step_hafnia_less_silica_eV": -0.452, "slab_gap_eV": 3.971, "highest_filled_state_shares": {"Si": 0.0, "O": 0.94, "Hf": 0.06, "La": 0.0, "Tm": 0.0}, "lowest_empty_state_shares": {"Si": 0.0, "O": 0.49, "Hf": 0.5, "La": 0.0, "Tm": 0.0}, "threshold_shift_V": -0.708, "largest_force_left_eV_per_angstrom": 0.108, "dopants": {"La": {"effective_coordination_number": 6.25, "oxygen_bond_angstrom": 2.477, "share_of_its_oxygens_on_Si": 0.57, "share_of_its_oxygens_on_Hf": 0.48}, "Tm": {"effective_coordination_number": 5.63, "oxygen_bond_angstrom": 2.229, "share_of_its_oxygens_on_Si": 0.35, "share_of_its_oxygens_on_Hf": 0.7}}, "Si_O_Si_bridges": 41, "oxygens_on_one_Si": 14, "O_O_bonds": 0}, "structure_from_the_learned_potentials": {"cell_angstrom": [10.5, 10.5, 29.0], "elements": "Si Si O O Si O Si O Si Si O O O O O O Si O O Si O O Si O O O O O Si O O O O Si O O Si Si O O Si O Si Si O O Si Si O O O O O O Si O O O O O O O Si O O Si O Si Si O O Si O O O O O O Hf O Hf O O O Hf O O O O O O O Hf O O Hf O O O Hf O Hf Hf Hf Hf O Hf O Hf Hf O Hf O O O O O Hf O O Hf Hf O O Hf Hf O O O O O O O O O Hf Hf O O O Hf O Hf Hf La O Tm O La O Tm O Tm O Tm O O O La O La O O O", "tags": "01010000111000011101111001001111111001100001110001010110001110011110111022211112211121111122122211112122122121122121211221212111121112221121111211111111111111111111", "positions_angstrom": [[4.026, 0.804, 6.053], [8.599, 4.785, 10.336], [7.85, 9.579, 5.206], [5.814, 6.895, 11.857], [6.425, 9.243, 5.964], [7.815, 1.216, 8.42], [9.622, 6.257, 5.882], [5.628, 2.714, 8.7], [5.15, 7.852, 10.723], [2.913, 2.331, 10.499], [2.195, 5.654, 11.753], [0.784, 2.546, 5.362], [5.471, 4.987, 5.413], [0.204, 5.222, 5.181], [9.85, 6.064, 7.5], [6.004, 7.764, 9.376], [6.976, 2.16, 9.425], [1.916, 9.962, 9.498], [6.724, 6.075, 7.474], [6.616, 6.334, 9.009], [10.12, 4.674, 9.724], [3.69, 3.739, 10.173], [9.662, 3.79, 14.5], [9.876, 7.841, 5.535], [8.093, 5.905, 5.372], [9.33, 7.85, 11.997], [2.8, 4.302, 5.301], [1.184, 4.244, 7.374], [6.571, 5.606, 12.606], [6.58, 1.303, 10.769], [1.63, 6.169, 9.113], [2.08, 2.006, 9.163], [8.888, 3.424, 17.909], [4.734, 4.037, 8.976], [5.618, 5.213, 9.614], [3.598, 0.368, 7.586], [8.024, 10.09, 8.33], [2.159, 6.709, 10.576], [5.586, 4.288, 12.585], [4.524, 2.376, 5.896], [1.084, 0.961, 5.665], [5.212, 10.276, 5.58], [9.383, 9.387, 5.776], [7.696, 9.5, 13.984], [7.984, 4.997, 11.868], [4.023, 1.152, 10.614], [1.238, 4.073, 5.762], [2.177, 0.593, 8.375], [4.113, 4.438, 7.553], [5.305, 0.844, 12.99], [6.049, 7.687, 5.566], [3.645, 7.405, 10.425], [2.629, 0.649, 5.184], [8.259, 9.44, 9.825], [8.962, 9.272, 11.309], [6.734, 9.429, 7.566], [9.28, 9.691, 7.382], [1.032, 0.646, 7.252], [7.904, 3.38, 9.894], [2.171, 2.619, 11.868], [1.253, 7.986, 11.011], [10.432, 10.447, 5.083], [4.257, 4.004, 5.996], [1.788, 7.565, 13.983], [8.061, 6.14, 9.641], [1.356, 9.601, 10.989], [10.331, 10.17, 11.201], [0.467, 5.274, 8.394], [5.266, 0.534, 11.425], [7.964, 9.966, 12.428], [5.17, 9.395, 11.257], [6.55, 6.152, 5.879], [5.387, 9.983, 23.105], [7.853, 8.564, 21.762], [2.837, 10.106, 23.218], [5.397, 7.51, 18.396], [7.827, 5.996, 16.855], [0.202, 1.248, 21.295], [6.984, 3.83, 16.903], [10.36, 10.134, 23.261], [9.689, 1.56, 22.908], [2.182, 10.22, 19.453], [9.205, 8.44, 18.049], [9.841, 0.862, 17.917], [9.456, 4.897, 22.775], [6.732, 4.486, 18.893], [7.018, 9.024, 16.873], [2.422, 8.316, 17.39], [0.189, 8.382, 21.251], [0.01, 5.065, 21.093], [2.948, 6.764, 23.146], [7.877, 4.712, 21.591], [3.233, 1.643, 19.159], [0.452, 3.223, 23.055], [8.322, 6.589, 23.236], [6.608, 10.168, 21.535], [7.322, 10.261, 19.556], [5.173, 8.68, 20.818], [5.26, 5.351, 21.03], [10.318, 7.203, 13.72], [5.416, 1.508, 21.299], [2.426, 6.717, 15.822], [4.092, 8.446, 22.656], [1.782, 3.219, 21.529], [3.6, 8.5, 19.152], [2.605, 8.473, 21.242], [1.493, 10.17, 21.612], [8.74, 2.811, 20.39], [4.144, 1.26, 22.909], [8.361, 1.551, 18.933], [10.327, 5.378, 18.527], [9.514, 8.239, 22.813], [0.262, 6.649, 23.117], [1.634, 2.87, 19.539], [2.682, 5.011, 21.301], [0.303, 6.986, 15.825], [5.669, 1.95, 23.917], [4.771, 5.285, 18.952], [6.897, 1.844, 17.612], [8.539, 3.169, 23.617], [6.818, 6.538, 21.718], [8.666, 4.657, 19.609], [7.928, 1.079, 22.187], [5.208, 5.115, 16.863], [4.211, 5.147, 22.81], [9.592, 6.679, 17.302], [8.922, 8.547, 14.583], [5.582, 2.831, 15.616], [3.192, 6.592, 19.422], [3.368, 3.224, 22.979], [8.154, 3.706, 15.173], [7.796, 6.72, 19.856], [4.139, 7.698, 15.498], [5.44, 6.976, 23.093], [2.622, 1.355, 21.387], [1.575, 6.674, 21.548], [3.694, 3.754, 16.008], [0.293, 3.244, 15.516], [5.9, 4.502, 23.597], [4.195, 3.374, 18.735], [2.206, 10.293, 16.884], [3.379, 10.442, 15.317], [7.217, 8.389, 18.772], [6.729, 3.017, 22.677], [5.614, 0.403, 16.221], [3.448, 5.29, 14.691], [0.675, 3.433, 17.646], [2.434, 1.871, 17.254], [3.819, 8.942, 13.596], [6.232, 8.899, 14.274], [6.149, 7.097, 15.811], [4.216, 10.483, 18.099], [3.388, 4.284, 12.793], [2.184, 10.157, 12.256], [9.232, 9.985, 16.44], [2.261, 4.916, 16.942], [7.844, 0.39, 14.875], [9.56, 2.665, 13.312], [1.247, 1.474, 13.798], [6.854, 6.078, 14.089], [7.107, 2.446, 13.407], [9.993, 5.286, 13.917], [0.662, 10.347, 15.65], [2.988, 2.808, 14.4]]}, "structure_after_r2SCAN": {"cell_angstrom": [10.5, 10.5, 29.0], "elements": "Si Si O O Si O Si O Si Si O O O O O O Si O O Si O O Si O O O O O Si O O O O Si O O Si Si O O Si O Si Si O O Si Si O O O O O O Si O O O O O O O Si O O Si O Si Si O O Si O O O O O O Hf O Hf O O O Hf O O O O O O O Hf O O Hf O O O Hf O Hf Hf Hf Hf O Hf O Hf Hf O Hf O O O O O Hf O O Hf Hf O O Hf Hf O O O O O O O O O Hf Hf O O O Hf O Hf Hf La O Tm O La O Tm O Tm O Tm O O O La O La O O O", "tags": "01010000111000011101111001001111111001100001110001010110001110011110111022211112211121111122122211112122122121122121211221212111121112221121111211111111111111111111", "positions_angstrom": [[4.026, 0.804, 6.053], [8.597, 4.823, 10.323], [7.85, 9.579, 5.206], [5.819, 6.954, 11.793], [6.425, 9.243, 5.964], [7.815, 1.216, 8.42], [9.622, 6.257, 5.882], [5.628, 2.714, 8.7], [5.124, 7.905, 10.679], [2.896, 2.36, 10.474], [2.129, 5.69, 11.705], [0.784, 2.546, 5.362], [5.471, 4.987, 5.413], [0.204, 5.222, 5.181], [9.85, 6.064, 7.5], [5.937, 7.772, 9.313], [6.99, 2.186, 9.408], [1.914, 9.948, 9.469], [6.724, 6.075, 7.474], [6.603, 6.352, 9.005], [10.12, 4.698, 9.719], [3.685, 3.763, 10.156], [9.672, 3.907, 14.351], [9.876, 7.841, 5.535], [8.093, 5.905, 5.372], [9.269, 7.892, 11.946], [2.8, 4.302, 5.301], [1.184, 4.244, 7.374], [6.57, 5.685, 12.571], [6.575, 1.351, 10.755], [1.627, 6.203, 9.075], [2.065, 2.012, 9.145], [8.875, 3.612, 17.788], [4.747, 4.044, 8.972], [5.623, 5.219, 9.612], [3.598, 0.368, 7.586], [8.024, 10.09, 8.33], [2.121, 6.755, 10.546], [5.586, 4.372, 12.552], [4.524, 2.376, 5.896], [1.084, 0.961, 5.665], [5.212, 10.276, 5.58], [9.383, 9.387, 5.776], [7.665, 9.606, 13.9], [7.967, 5.027, 11.844], [4.007, 1.185, 10.588], [1.238, 4.073, 5.762], [2.177, 0.593, 8.375], [4.113, 4.438, 7.553], [5.281, 0.906, 12.956], [6.049, 7.687, 5.566], [3.602, 7.477, 10.448], [2.629, 0.649, 5.184], [8.198, 9.416, 9.797], [8.924, 9.306, 11.26], [6.734, 9.429, 7.566], [9.28, 9.691, 7.382], [1.032, 0.646, 7.252], [7.913, 3.414, 9.859], [2.139, 2.676, 11.821], [1.187, 8.014, 10.976], [10.432, 10.447, 5.083], [4.257, 4.004, 5.996], [1.771, 7.687, 13.888], [8.053, 6.183, 9.635], [1.303, 9.628, 10.945], [10.28, 10.205, 11.096], [0.467, 5.274, 8.394], [5.258, 0.584, 11.396], [7.936, 10.044, 12.346], [5.173, 9.452, 11.197], [6.55, 6.152, 5.879], [5.34, 10.206, 22.929], [7.806, 8.786, 21.587], [2.79, 10.329, 23.042], [5.396, 7.656, 18.248], [7.85, 6.149, 16.74], [0.164, 1.469, 21.118], [6.986, 3.98, 16.744], [10.313, 10.357, 23.086], [9.642, 1.783, 22.733], [2.135, 10.429, 19.258], [9.171, 8.671, 17.935], [9.886, 1.094, 17.812], [9.409, 5.12, 22.6], [6.702, 4.651, 18.738], [6.988, 9.22, 16.758], [2.376, 8.475, 17.261], [0.136, 8.597, 21.074], [-0.035, 5.292, 20.929], [2.902, 6.987, 22.97], [7.83, 4.934, 21.416], [3.221, 1.837, 19.0], [0.406, 3.446, 22.879], [8.275, 6.812, 23.06], [6.562, 10.391, 21.36], [7.309, 10.495, 19.41], [5.148, 8.888, 20.645], [5.226, 5.543, 20.858], [10.309, 7.309, 13.646], [5.37, 1.73, 21.124], [2.404, 6.838, 15.722], [4.045, 8.669, 22.481], [1.735, 3.442, 21.354], [3.578, 8.676, 18.993], [2.558, 8.696, 21.067], [1.446, 10.392, 21.436], [8.73, 3.039, 20.27], [4.097, 1.483, 22.733], [8.386, 1.765, 18.81], [10.305, 5.581, 18.381], [9.467, 8.462, 22.638], [0.215, 6.872, 22.942], [1.646, 3.097, 19.371], [2.635, 5.234, 21.126], [0.278, 7.065, 15.717], [5.623, 2.173, 23.741], [4.764, 5.469, 18.771], [6.96, 1.979, 17.426], [8.492, 3.392, 23.442], [6.771, 6.761, 21.543], [8.625, 4.874, 19.453], [7.881, 1.302, 22.012], [5.22, 5.29, 16.698], [4.164, 5.37, 22.635], [9.566, 6.898, 17.199], [8.906, 8.693, 14.518], [5.576, 2.982, 15.496], [3.179, 6.785, 19.265], [3.321, 3.447, 22.804], [8.172, 3.832, 15.034], [7.779, 6.925, 19.694], [4.117, 7.809, 15.411], [5.394, 7.199, 22.917], [2.575, 1.578, 21.212], [1.528, 6.896, 21.372], [3.689, 3.89, 15.926], [0.304, 3.387, 15.377], [5.853, 4.725, 23.421], [4.198, 3.539, 18.48], [2.121, 10.45, 16.801], [3.28, 10.565, 15.217], [7.192, 8.616, 18.648], [6.682, 3.24, 22.502], [5.546, 0.578, 16.061], [3.41, 5.408, 14.588], [0.648, 3.612, 17.509], [2.407, 2.04, 17.109], [3.784, 9.047, 13.518], [6.208, 8.996, 14.189], [6.147, 7.26, 15.741], [4.204, 10.644, 17.967], [3.38, 4.348, 12.723], [2.114, 10.221, 12.197], [9.148, 10.224, 16.351], [2.265, 5.074, 16.859], [7.786, 0.532, 14.739], [9.57, 2.757, 13.191], [1.256, 1.558, 13.762], [6.866, 6.201, 14.031], [7.132, 2.538, 13.273], [10.015, 5.388, 13.757], [0.591, 10.461, 15.557], [3.004, 2.904, 14.336]]}, "notes_on_the_results": {"known_limit": "Where our DFT code holds a lanthanide's 4f shell in the core, it uses pslibrary's PAW files with an added f projector. That projector was set by agreement with VASP, so a repeat in VASP isn't wholly independent. "}, "run_times": ["melt and quench of 2 cells with the learned potential PET-MAD, 64 runs (164 atoms): 2,121 to 5,505 s each on 4 vCPUs (AMD EPYC, Intel Xeon).", "r²SCAN relaxation in our DFT code, 128 runs (164 atoms): 119 to 1,366 s each on 16 vCPUs (AMD EPYC, Intel Xeon).", "HSE06 single point in our DFT code, 4 runs (164 atoms): 464 to 1,400 s each on 16 vCPUs (AMD EPYC, Intel Xeon)."]}